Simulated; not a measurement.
{"formula": "Ba2Pd6AlGe", "space_group": "C2/m", "property": "relaxed structure and formation energy", "method": {"name": "r²SCAN", "program": "dft", "known_error": "On alloys and other crystals with few anions or none in our tests, it missed measured formation enthalpies by 0.05 eV per atom and volumes by 1.5% on average. Its competing phases and elements may have used any of our builds. Put on one zero, their energies agreed within 0.13 meV per atom in nine of ten, but about one magnetic run in fifty ended in another state."}, "notes": ["A learned potential took the relaxation's first steps, and DFT finished it. No distortion of lower symmetry was looked for, except any that an order of spins or orbitals brings, so the crystal may be unstable against one.", "The hull is built from a list of measured and predicted phases of these elements, in the same method. Most of those were relaxed by a learned potential and then loosely by DFT, which in a few left the potential's cell as it was.", "In our tests the cohesive energies of 22 transition metals missed by 0.4 eV per atom on average, and a compound carries its elements' errors in proportion.", "The states at the Fermi level are averaged over about 0.1 eV.", "A label such as Pd1 counts that element's sites, in the structure's order.", "The formation energy is relative to bcc Ba, fcc Pd (ferromagnetic in r²SCAN, unlike the real metal; the moments lower that metal by about 10 meV per Pd atom), fcc Al and diamond Ge.", "Our list of phases has no other structure of this formula, so none was compared."], "structure": {"cell": {"a": 12.306, "b": 5.777, "c": 8.098, "beta": 130.49}, "sites": [["Ba", "4i", 0.2527, 0, 0.806], ["Pd", "4i", 0.2485, 0, 0.3664], ["Pd", "8j", 0.0317, 0.2441, 0.287], ["Al", "2a", 0, 0, 0], ["Ge", "2d", 0, 0.5, 0.5]], "relaxed_in": "r²SCAN", "before_relaxation": {"source": "a calculated one from the Alexandria database", "space_group": "C2/m", "cell": {"a": 12.39, "b": 5.856, "c": 8.153, "beta": 130.56}, "sites": [["Ba", "4i", 0.2538, 0, 0.8051], ["Pd", "4i", 0.2486, 0, 0.3689], ["Pd", "8j", 0.0292, 0.2439, 0.2845], ["Al", "2a", 0, 0, 0], ["Ge", "2d", 0, 0.5, 0.5]]}}, "values": {"formation_energy_eV_per_atom": -0.663, "energy_above_hull_meV_per_atom": 73, "cohesive_energy_eV_per_atom": 4.28, "band_gap_eV": 0.0, "states_at_fermi_level_per_eV_per_atom": 0.36, "unenhanced_sommerfeld_coefficient_mJ_per_K2_per_mol_of_atoms": 0.86, "density_g_per_cm3": 7.68, "volume_Å3_per_atom": 21.89, "magnetic_order": "none", "dimensions_of_bonding": 3, "is_polar": false, "nearest_neighbours_Å": {"Pd–Ge": 2.49, "Pd–Al": 2.52, "Ba–Pd": 3.2}, "neighbours": {"Ba": "11 Pd at 3.20 to 3.53 Å", "Pd1": "1 Al at 2.52 Å, 1 Ge at 2.53 Å, 4 Pd (2 at 2.70 and 2 at 2.74 Å) and 3 Ba (2 at 3.20 and 1 at 3.53 Å)", "Pd2": "1 Ge at 2.49 Å, 1 Al at 2.52 Å, 4 Pd at 2.70 to 2.96 Å and 4 Ba at 3.37 to 3.52 Å", "Al": "6 Pd at 2.52 Å", "Ge": "6 Pd (4 at 2.49 and 2 at 2.53 Å)"}, "shortest_distances_of_other_pairs_Å": {"Ba–Al": 3.72, "Ba–Ge": 3.76}, "lowest_mixture_of_other_formulas": [{"formula": "Pd2Al", "space_group": "Pnma", "share_of_atoms": 0.3, "formation_energy_eV_per_atom": -0.828, "structure_is_from": "the Materials Project"}, {"formula": "BaPd2", "space_group": "Fd-3m", "share_of_atoms": 0.3, "formation_energy_eV_per_atom": -0.648, "structure_is_from": "the Materials Project"}, {"formula": "BaPd3Ge", "space_group": "I4_1md", "share_of_atoms": 0.25, "formation_energy_eV_per_atom": -0.681, "structure_is_by_analogy": true}, {"formula": "BaPdGe", "space_group": "P2_13", "share_of_atoms": 0.15, "formation_energy_eV_per_atom": -0.822, "structure_is_by_analogy": true}], "energy_above_that_mixture_meV_per_atom": 73}, "notes_on_the_results": {"notes": ["No lower state came from starting with parallel spins."]}, "run_times": {"relaxation_and_ground_state": ["The learned potential PET-MAD, first guess at the structure, which DFT may not use (10 atoms): 8 s on 4 vCPUs (AMD EPYC).", "r²SCAN single point, 2 runs (10 atoms): 9 s (144 k-points, light settings) and 16 s (45 k-points, spin-polarised) on 4 vCPUs (AMD EPYC).", "r²SCAN single point, 3 runs (10 atoms): from 7 s (144 k-points, spin-polarised, light settings) to 11 s (400 k-points) on 16 vCPUs (AMD EPYC), summing to 28 s.", "r²SCAN relaxation (10 atoms, 180 k-points, 5 steps): 12 s on 16 vCPUs (AMD EPYC).", "r²SCAN single point with band energies (10 atoms, 200 k-points, bands at 300 k-points): 21 s on 16 vCPUs (AMD EPYC).", "Together these used 18 vCPU-minutes."]}}